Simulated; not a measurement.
{"molecule": "GaBr3(NCMe)", "what": "The cross section and rate for the ionisation of (acetonitrile)tribromogallium by electrons, with its polarisability, in the gas", "formula": "C2H3Br3GaN", "ligands": {"NCMe": "acetonitrile"}, "about": "Each species is calculated as one molecule in vacuum, in its lowest form found. Molecules are chosen to fill series, and some have never been made.", "series": ["The ions of MBr3(NCMe), in the gas", "The ions of Ga(NCMe)X3, in the gas", "The ions of GaBr3L (L neutral), in the gas"], "method": {"structure": "The lowest form found of the neutral, a singlet, from starts that the learned potential OrbMol-v2 proposed. It was relaxed in ωB97X-D3(BJ), in PySCF.", "cross_section": "The binary-encounter-Bethe (BEB) model of Kim and Rudd (Phys. Rev. A 50, 3954), a formula with no fitted constant, on the binding and kinetic energies of Hartree–Fock orbitals from PySCF 2.15.1. Those are in def2-TZVP. The level with the largest share (94%) of the orbital that ωB97X-D3(BJ)'s ion lacks is moved to ωB97M-V's vertical ionisation energy, as is any that lies above that, and the others keep Hartree–Fock's energies, which are often too deep. The rates depend strongly on those levels, so they're rougher than the peak. It's the total over all the ions that a collision gives, but leaves out excitation followed by autoionisation. Orbitals of like energies are listed together. Atoms beyond Ne have that basis uncontracted, and SBKJC core potentials, after Huo and Kim (Chem. Phys. Lett. 319, 576). Ionisation from those cores is left out.", "on_G₀W₀'s_levels": "The same sum, on ωB97X-D3(BJ)'s orbitals in that basis, with their binding energies from PySCF's G₀W₀ (density-fitted, by analytic continuation), and with no level moved. Each estimates a band of the photoelectron spectrum, without spin–orbit coupling, though beyond about 20 eV a real band often breaks up into satellites. Levels that DFT puts deeper than 40 eV only keep DFT's energies, and are marked so. A level's make-up is Löwdin's, in the free atoms' orbitals.", "dipole_and_polarisability": "ωB97M-V without its VV10 term, in PySCF, with all electrons in x2c-TZVPPall and diffuse functions. The polarisability is the electronic part alone, from the dipole in small static fields."}, "checks_against_measurements": ["On 13 measured peak cross sections of main-group molecules (etchants, CO2 and halides of Si, Ga, Ge and Sn), BEB on Hartree–Fock's levels is off by a mean of 1.54 Å² (20.6%), and it misses the limits that were set beforehand (20% in values, 50% in their differences, and 85% of those with the right sign). Its mean signed error is -9.8%, and its largest is 3.71 Å². Its differences between related molecules are 38% off, and 10 of the 11 that are clearly not zero have the right sign. On those 13, BEB on G₀W₀'s levels is off by 22.7%, and misses the limits too. On 7 more (alcohols, oxides of nitrogen and C2H2), which are too few to judge, the two are off by 12.5% and 20.6%, or 16.1% and 19.5% with a rough value for SiMe4.", "The rates, and the cross sections away from the peak, aren't checked.", "On 240 measured photoelectron bands up to 20 eV, of 50 small closed-shell molecules with no metal (matched in order), G₀W₀ is off by a mean of 0.24 eV (1.6%) and at most 1.0 eV, which passes the limit of 3% that was set beforehand. On 58 measured first bands of closed shells, many with heavy atoms, G₀W₀ is off by a mean of 0.15 eV (1.3%) and at most 0.5 eV, which passes the limit of 3% that was set beforehand. Radicals' aren't checked.", "On 16 measured polarisabilities (of hydrides, halides, three metallocenes and OsO4), ωB97M-V is off by a mean of 0.31 Å³ (3.6%), which passes the limit of 6% that was set beforehand, as do its trends. It had no case like this one, so this counts as unchecked."], "vertical_ionisation_energy_eV": {"ωB97M-V": 9.85, "PBE0-D3(BJ)": 9.34, "r²SCAN-D4": 9.1, "B2GP-PLYP-D3(BJ)": 9.64, "CCSD(T)": 9.89}, "Hartree–Fock_orbitals_[binding_eV,kinetic_eV,electrons]": [[10.5, 18.7, 2, "moved to the ionisation energy"], [10.7, 20.3, 4], [11.0, 19.9, 4], [11.2, 19.5, 2], [12.4, 20.1, 4], [14.6, 24.6, 2], [15.3, 37.8, 4], [18.7, 27.4, 4], [19.4, 42.4, 2], [21.3, 46.4, 2], [27.0, 20.3, 4], [27.7, 16.1, 2], [30.0, 38.9, 2], [33.4, 347.4, 10], [36.0, 64.5, 2], [124.6, 166.7, 6], [180.5, 88.5, 2], [309.0, 435.8, 4], [426.1, 601.9, 2]], "BEB_cross_section_Å²": {"10 eV": 0.0257, "12 eV": 1.14, "15 eV": 4.22, "20 eV": 8.99, "30 eV": 15.1, "50 eV": 19.7, "70 eV": 20.3, "100 eV": 19.4, "200 eV": 15.0, "500 eV": 8.78, "1000 eV": 5.36}, "its_peak": {"eV": 67, "Å²": 20.3}, "BEB_rate_coefficient_for_Maxwellian_electrons_m³_per_s": {"kT = 2 eV": {"value": 6.4e-16, "with_the_methods'_highest_and_lowest_ionisation_energies": [6.4e-16, 7.5e-16]}, "kT = 3 eV": {"value": 5.2e-15, "with_the_methods'_highest_and_lowest_ionisation_energies": [5.2e-15, 5.7e-15]}, "kT = 5 eV": {"value": 3.2e-14, "with_the_methods'_highest_and_lowest_ionisation_energies": [3.2e-14, 3.4e-14]}, "kT = 10 eV": {"value": 1.6e-13, "with_the_methods'_highest_and_lowest_ionisation_energies": [1.6e-13, 1.6e-13]}}, "on_G₀W₀'s_levels": {"G₀W₀_levels_[binding_eV,kinetic_eV,electrons,make-up]": [[9.9, 18.9, 2, "100% Br 4p"], [10.2, 21.3, 4, "99% Br 4p"], [10.4, 21.1, 4, "99% Br 4p"], [10.6, 21.1, 2, "89% Br 4p"], [11.7, 21.0, 4, "81% Br 4p"], [13.7, 29.7, 2, "55% Br 4p"], [14.7, 39.2, 4, "50% N 2p, 35% C 2p"], [17.6, 42.5, 2, "33% N 2p, 29% C 2p"], [17.7, 28.3, 4, "63% C 2p, 24% H 1s"], [19.2, 45.8, 2, "32% C 2p"], [23.1, 45.4, 4, "79% Br 4s"], [23.7, 33.7, 2, "78% Br 4s"], [26.7, 77.9, 2, "41% C 2s, 22% C 2p"], [27.0, 336.3, 8, "96% Ga 3d"], [27.1, 292.8, 2, "82% Ga 3d"], [31.0, 62.7, 2, "43% N 2s, 28% C 2s"], [106.4, 165.6, 6, "100% Ga 3p", "DFT's"], [157.2, 87.9, 2, "99% Ga 3s", "DFT's"], [282.8, 435.3, 4, "99% C 1s", "DFT's"], [394.6, 601.2, 2, "99% N 1s", "DFT's"]], "BEB_cross_section_Å²": {"10 eV": 0.0111, "12 eV": 1.73, "15 eV": 5.22, "20 eV": 10.4, "30 eV": 17.0, "50 eV": 21.7, "70 eV": 22.2, "100 eV": 21.1, "200 eV": 16.4, "500 eV": 9.6, "1000 eV": 5.86}, "its_peak": {"eV": 66, "Å²": 22.2}, "BEB_rate_coefficient_for_Maxwellian_electrons_m³_per_s": {"kT = 2 eV": 8.4e-16, "kT = 3 eV": 6.5e-15, "kT = 5 eV": 3.8e-14, "kT = 10 eV": 1.8e-13}, "agreement": "Its first level, at 9.94 eV, is within 1% of ωB97M-V's vertical ionisation energy without its spin–orbit shift. Its peak is 9% above that on Hartree–Fock's levels, and its rate at kT = 3 eV is 24% above theirs."}, "in_ωB97M-V": {"dipole_moment_D": 9.36, "mean_polarisability_Å³": 18.6}, "atoms_in_ωB97X-D3(BJ)_Å": "Ga 0.000 0.000 0.000; Br -0.638 -1.498 1.606; Br -1.658 1.266 -0.940; Br 2.029 1.018 0.289; C 1.021 -2.853 -3.553; C 0.696 -1.971 -2.443; N 0.443 -1.279 -1.573; H 0.310 -2.687 -4.363; H 0.962 -3.889 -3.218; H 2.032 -2.635 -3.900", "run_times": ["ωB97X-D3(BJ) relaxations of a neutral species, with its vibrations, and its single points in four functionals and with spin–orbit coupling, and its ions at that structure, its Hartree–Fock orbitals and its dipole in small fields, in PySCF (10 atoms): 1,501 s on 8 vCPUs (AMD EPYC).", "ωB97X-D3(BJ) single points of a neutral and its cation, with the neutral's Hartree–Fock orbitals and G0W0 levels, in PySCF (10 atoms): 407 s on 8 vCPUs (AMD EPYC)."]}